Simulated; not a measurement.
{"formula": "CuInCl4", "space_group": "I-4", "property": "band gap", "method": {"name": "HSE06, without phonons or spin–orbit coupling, but for the values that name the coupling", "program": "our DFT code", "known_error": "In our tests on 80 compounds of Cu or Ag, HSE06 missed the measured gap by 0.35 eV on average, and was usually too narrow."}, "notes": ["The remaining notes are on the crystal's structure and ground state.", "r²SCAN binds monovalent Cu in halides too weakly against divalent Cu and the metal, by 0.3 to 0.5 eV for each Cu atom in our tests against measurement. So it makes the real CuCl, CuBr and CuI unstable, and halides with less Cu too stable."], "structure": {"cell": {"a": 5.277, "c": 10.815}, "sites": [["Cu", "2a", 0, 0, 0], ["In", "2c", 0, 0.5, 0.25], ["Cl", "8g", 0.2636, 0.2427, 0.1214]], "relaxed_in": "r²SCAN+rVV10", "starting_structure": "a calculated one, made by putting other elements into a structure from the Materials Project or the Crystallography Open Database and relaxing it with the learned potential PET-OMat"}, "values": {"band_gap_eV": 2.89, "gap_type": "direct", "valence_top_at": "Γ", "conduction_bottom_at": "Γ", "least_direct_gap_eV": 2.89, "band_gap_with_spin_orbit_eV": 2.83}, "ground_state": {"method": "r²SCAN+rVV10", "program": "our DFT code", "energy_above_hull_meV_per_atom": 75, "band_gap_eV": 1.45, "magnetic_order": "none"}, "repeats": [{"of": "relaxation and ground state", "report": ["VASP relaxed CuInCl₄ again in r²SCAN+rVV10, from our DFT code's structure but with its own starting spins, with VASP's own PAW files and energies of the elements. Our DFT code's values are in brackets.", "It has space group I-4, with a = 5.281 Å (5.277 Å), c = 10.805 Å (10.815 Å), and no atom shifted by more than 0.002 Å within the cell.", "Formation energy: −1.107 eV per atom (−1.110).", "Volume: 25.11 Å³ per atom (25.10).", "Gap in HSE06: 2.88 eV (2.89).", "Gap in r²SCAN+rVV10: 1.45 eV (1.45).", "For the gap, VASP ran HSE06 on a coarse k-mesh. Its gap is corrected by the change in our DFT code's from that mesh to the ground state's, which is under 0.01 eV."], "run_times": {"this_calculation": ["The learned potential PET-OMat, finite-difference Hessian to precondition DFT's relaxation (6 atoms): 12 s on 4 vCPUs (AMD EPYC).", "Our DFT code, HSE06 single point with band energies (6 atoms, 16 k-points, bands at 1 k-point): 8 s on 16 vCPUs (Intel Xeon)."]}}, {"of": "a study of the band edges with spin–orbit coupling", "report": ["VASP calculated the crystal again in r²SCAN with spin–orbit coupling, self-consistently and with no atom moved. VASP's levels were taken at the k-points of our DFT code's edges. The bands without the coupling are our DFT code's, and so is the finding of which levels have opposed spins.", "Band gap with the coupling: 1.42 eV, indirect, from the zone-boundary point k = (0.5, 0.5, 0.5) to Γ. At the conduction edge's k-point the direct gap is only 26 meV wider. Here k is in the reciprocal axes of the conventional cell.", "Without the coupling, neither edge is a threefold level that lies clear of the other bands, so no split-off energy is given.", "Spins at the valence edge: the band's two branches lie 40 meV apart. The edge is a valley away from the k-points at which time reversal makes them meet, so it has no linear coefficient.", "Spins at the conduction edge: the band's two branches lie within 1 meV of each other. Near Γ they have no splitting that is linear in k, or one with a coefficient under 0.05 eV Å. The fit gives about 0.013, which is too small for this tool to resolve."]}], "notes_on_the_results": {"notes": ["The gap with spin–orbit coupling is HSE06's, less the 0.06 eV that the coupling takes from the gap in r²SCAN on this structure."]}, "run_times": {"this_property": ["Our DFT code, HSE06 single point with band energies (6 atoms, 5×5×5 k-mesh, bands at 4 k-points): 32 s on 16 vCPUs (Intel Xeon).", "Our DFT code, r²SCAN single point, 2 runs (6 atoms): 8 s (75 k-points) and 14 s (245 k-points) on 4 vCPUs (Intel Xeon).", "Our DFT code, r²SCAN single point with band energies, 2 runs (6 atoms, 75 k-points): 14 s (bands at 16 k-points) and 25 s (bands at 81 k-points) on 4 vCPUs (Intel Xeon).", "Our DFT code, r²SCAN+SOC single point with band energies (6 atoms, 75 k-points, with a search for the band edges over many further k-points): 23 s on 16 vCPUs (Intel Xeon).", "Together these used 19 vCPU-minutes.", "Of these, the runs added for a study of the band edges with spin–orbit coupling (methods run: r²SCAN, r²SCAN+SOC) used 10 vCPU-minutes.", "A calculation may also rest on runs that weren't added for it."]}}